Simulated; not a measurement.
{"what": "The least recoil energy that knocks Hf(OH₂)₂ off a surface, as in sputtering and in the ion step of plasma atomic layer etching", "surface": "amorphous HfO₂ with 6.7 OH per nm², then modified (added HCl: 2 in the cell, or 1.7 per nm²)", "kick": "It's given to the group Hf(OH₂)₂, led by its Hf, along the outward normal. All its atoms get the same velocity, whereas a real collision usually hits one. Of a recoil of the Hf alone, only 83% would be the motion of the group as a whole, so its threshold could be quite different.", "series": "Other records change the material, its ending, the modifier, its coverage, the kicked atoms or the angle.", "method": "Born–Oppenheimer molecular dynamics in plane-wave PAW DFT, with r²SCAN in VASP, a cutoff of 400 eV and no dipole correction. It has Γ alone, Gaussian smearing of 0.08 eV, whose free energy it follows, and the PAW files Cl, H, Hf_pv and O.", "search": "The kicked atoms are given one common velocity, and the rest start still, at 0 K. Velocity Verlet moves them on VASP's forces, with no thermostat and a time step that keeps each move under about 0.1 Å. As bonds stretch, the electrons are solved again from spin-polarised starts, and a lower state is taken. A trial near the threshold then goes back to about where that state became the lower. The energy that it still gains is added to the outward motion of the kicked atoms and their ligands. A trial ends once the leading atom has turned back, or has come clear, with whatever it carries, by 2.5 Å more than the covalent radii's sum and at least 4 Å, or by 0.8 Å less once it's over the whole slab and pulled by under 0.2 eV/Å. One that does neither in 1.6 ps or 700 steps, or that nears the slab's next image, counts as not leaving. One that is clear counts as leaving if it has energy to spare. That is its kinetic energy along the normal, less the binding that remains and the numerical drift of the total energy, of which a hot molecule, or one with atoms that weren't kicked, is charged only its rise's share. The binding comes from the slab and the fragment calculated apart, each neutral and as it stands. Kicks are tried until one that takes it off and one that doesn't lie within 6%. That assumes that a stronger kick never does less, which can fail where the atom runs into others or can take them with it. Where that seemed likely, a weaker kick was tried too.", "limits": "This is one site and one direction, and counts only the first flight. What leaves is taken to be neutral, and the electrons stay in their lowest state that was found. Their total spin is free to change, which a real flight may be too quick for, and would then cost more. There are no vibrations, which would spread the threshold, and no spin–orbit coupling, which would lower it for a heavy open-shell atom. It isn't the ion energy at which sputtering begins, since an ion passes on only part of its energy, and that has to be turned outwards.", "check_against_measurements": "Three thresholds in r²SCAN were checked against electron-beam damage. A threshold's largest part is the energy to free an atom, which was checked by 24 elements' cohesive energies, without zero-point or spin–orbit terms. In r²SCAN those are a mean of 0.36 eV (6%) off, and the differences between elements 0.51 eV (25%), of which 94% have the right sign. The three thresholds meet the marks that were set beforehand, and those differences miss theirs, of 20%. Neither check has a surface of this sort, so it's unchecked.", "slab": "Hf₂₈Cl₂H₁₆O₆₃, over 119 Å². The slab was cut from a glass that the learned potential PET-MAD-S 1.6 quenched from the melt, and that r²SCAN+rVV10 relaxed to zero stress. Its lower part is held, and carries three split water molecules. That potential placed the water, and annealed the slab, and r²SCAN+rVV10 then chose among several forms. Of the surface before its modification: This is one patch of 1.2 nm² of one glass, whose sites differ from each other and from other patches'. The modified layer is the lowest, in r²SCAN+rVV10 in our DFT code, of those that learned potentials proposed after 3,924 trial structures. A plasma leaves a layer that is less ordered, and often thicker. Its lattice is r²SCAN+rVV10's, from our DFT code. Its free atoms were relaxed in r²SCAN in VASP, to a largest force of 0.03 eV/Å.", "threshold_in_r²SCAN": {"eV": 16.5, "between_eV": [16.01, 16.89], "found": "as the middle of those two kicks, to within 2.7%", "the_Hf_leaves_just_above_it_as": "HfClO(OH)(OH₂)₂"}, "the_kicked_atoms": {"about": "In r²SCAN, before the kick. Bonds are judged by distance, up to 1.25 times the covalent radii's sum, but none is counted between a compound's cations, and only one for an H on a non-metal. Bader's charges scatter by about 0.1 e between like atoms.", "kicked_mass_Da": 214.5, "depth_of_the_Hf_under_the_highest_atom_Å": 3.6, "bonds_to_the_rest_Å": {"Hf–O": [2.01, 2.07, 2.13, 2.17, 2.19]}, "bonds_within_the_group_Å": {"Hf–O": [2.23, 2.29], "O–H": [0.96, 0.98, 0.99, 1.0]}, "in_the_way": "Going straight, a kicked Hf would pass 2.55 Å from Cl 101. They're 4.41 Å apart at rest, and their covalent radii sum to 2.77. That atom is carried off too.", "Bader_charges_e": {"the_kicked_Hf": 2.67, "the_whole_group": 2.71, "mean_of_the_atoms_that_hold_it": {"O": -1.31}}, "the_slab's_gap_on_these_k_points_eV": 4.3}, "frozen_removal_energy": {"about": "The energy to take the kicked atoms far away with every atom frozen, theirs and the slab's, as single points on the r²SCAN structure. The slab and the free atoms are each neutral, and each the lowest that a few starting spins led to. The other methods start from r²SCAN's electronic states, and only rVV10 has long-range dispersion. Nothing relaxes, so it's more than a desorption energy.", "eV": {"r²SCAN": 25.4, "r²SCAN+rVV10": 25.99, "PBEsol": 24.87, "RPBE": 22.16, "HSE06": 25.48}, "the_methods": "agree that it costs energy", "spread_eV": 3.82, "spread_%_of_r²SCAN's": 15.1, "moments_in_r²SCAN_μB": {"free Hf(OH₂)₂": 2, "the slab that is left": 4.0}}, "trials_in_r²SCAN": [{"kick_eV": 14.38, "outcome": "the Hf turned back", "after_fs": 266, "steps_calculated": 191, "highest_rise_of_the_group's_centre_Å": 3.01, "drift_of_the_total_energy_%_of_the_kick": 3.8}, {"kick_eV": 16.01, "outcome": "the Hf turned back", "after_fs": 752, "steps_calculated": 537, "highest_rise_of_the_group's_centre_Å": 4.64, "drift_of_the_total_energy_%_of_the_kick": 8.7}, {"kick_eV": 16.89, "outcome": "HfClO(OH)(OH₂)₂ leaves", "after_fs": 464, "steps_calculated": 323, "highest_rise_of_the_group's_centre_Å": 5.9, "binding_that_remains_eV": 0.08, "spare_eV": 0.41, "drift_of_the_total_energy_%_of_the_kick": 4.7}, {"kick_eV": 17.82, "outcome": "HfClO(OH)(OH₂)₂ leaves", "after_fs": 353, "steps_calculated": 252, "highest_rise_of_the_group's_centre_Å": 5.86, "binding_that_remains_eV": 0.32, "spare_eV": 1.03, "drift_of_the_total_energy_%_of_the_kick": 3.7}, {"kick_eV": 19.85, "outcome": "HfCl(OH)₄ comes clear, but would fall back", "kicked_atoms_that_the_Hf_left_behind": ["H"], "after_fs": 510, "steps_calculated": 591, "highest_rise_of_the_group's_centre_Å": 7.89, "binding_that_remains_eV": 1.62, "spare_eV": -1.26, "drift_of_the_total_energy_%_of_the_kick": 9.9}, {"kick_eV": 20.96, "outcome": "HfCl(OH)₄ comes clear, but would fall back", "kicked_atoms_that_the_Hf_left_behind": ["H"], "after_fs": 364, "steps_calculated": 372, "highest_rise_of_the_group's_centre_Å": 7.25, "binding_that_remains_eV": 2.5, "spare_eV": -0.89, "drift_of_the_total_energy_%_of_the_kick": 7.1}, {"kick_eV": 22.14, "outcome": "HfCl(OH)₃(OH₂) leaves", "after_fs": 241, "steps_calculated": 215, "highest_rise_of_the_group's_centre_Å": 5.99, "kinetic_energy_along_the_normal_eV": 4.77, "binding_that_remains_eV": 0.32, "spare_eV": 4.24, "drift_of_the_total_energy_%_of_the_kick": 3.2}, {"kick_eV": 23.36, "outcome": "HfCl(OH)₃(OH₂) leaves", "after_fs": 227, "steps_calculated": 192, "highest_rise_of_the_group's_centre_Å": 6.08, "kinetic_energy_along_the_normal_eV": 5.96, "binding_that_remains_eV": 0.23, "spare_eV": 5.49, "drift_of_the_total_energy_%_of_the_kick": 2.9}, {"kick_eV": 26.95, "outcome": "HfCl(OH)₃(OH₂) leaves", "after_fs": 212, "steps_calculated": 199, "highest_rise_of_the_group's_centre_Å": 6.52, "kinetic_energy_along_the_normal_eV": 8.96, "binding_that_remains_eV": 0.13, "spare_eV": 8.37, "drift_of_the_total_energy_%_of_the_kick": 4.6}, {"kick_eV": 35.86, "outcome": "HfClO₂(OH₂)₂ leaves", "after_fs": 176, "steps_calculated": 164, "highest_rise_of_the_group's_centre_Å": 6.49, "kinetic_energy_along_the_normal_eV": 12.36, "binding_that_remains_eV": 1.55, "spare_eV": 10.43, "drift_of_the_total_energy_%_of_the_kick": 2.4}], "the_slowest_flight_that_left": {"about": "In r²SCAN, after the kick of 16.89 eV. The rise, the kinetic energy and the pull are along the normal, for the centre of mass of the kicked atoms with any ligands that hung on them, less any that have broken away. Their moment is that within the PAW spheres, which hold only part of it.", "columns": ["fs", "rise_Å", "kinetic_energy_eV", "the_cell's_potential_energy_eV", "pull_back_eV_per_Å", "moment_μB"], "rows": [[13.3, 0.51, 14.97, 1.77, 6.0, 0.0], [28.3, 1.02, 11.46, 4.64, 7.26, 0.0], [44.78, 1.51, 8.11, 6.34, 6.13, 0.0], [65.69, 2.03, 6.03, 8.09, 2.41, 0.0], [88.19, 2.51, 4.17, 9.52, 5.12, 0.0], [118.19, 3.02, 2.53, 11.29, 2.55, 0.0], [156.05, 3.51, 1.5, 11.73, 1.64, 0.0], [207.08, 4.01, 1.07, 13.38, -0.34, 0.0], [260.42, 4.51, 1.12, 13.25, -0.69, 0.0], [324.13, 5.0, 0.47, 12.78, -0.4, 0.0], [397.55, 5.5, 0.34, 13.18, 2.68, 0.0]], "hardest_pull_eV_per_Å": 7.26, "at_a_rise_of_Å": 1.02, "as_HfClO(OH)(OH₂)₂_comes_clear": {"angle_from_the_normal_deg": 16, "kinetic_energy_of_its_sideways_motion_eV": 0.05, "kinetic_energy_of_its_rotation_and_vibration_eV": 1.29, "kinetic_energy_of_the_slab_eV": 2.39, "largest_move_of_an_atom_of_the_slab_Å": 1.57}}, "tests_of_the_method": {"The frozen removal energy in r²SCAN on a shifted 2×2 mesh": {"eV": 25.41, "difference_eV": 0.01, "difference_%": 0.0}, "The frozen removal energy in r²SCAN with harder or semicore PAW files at 600 eV": {"eV": 25.2, "difference_eV": -0.2, "difference_%": -0.8}}, "structure": {"about": "In Å, with atoms counted from 0.", "cell": [[11.045, 0.0, 0.0], [-0.301, 10.819, 0.0], [0.0, 0.0, 26.9]], "symbols": ["O", "O", "O", "Hf", "Hf", "O", "O", "O", "Hf", "O", "Hf", "Hf", "O", "O", "O", "O", "O", "Hf", "O", "Hf", "Hf", "O", "O", "O", "O", "O", "O", "Hf", "O", "O", "Hf", "O", "Hf", "Hf", "O", "Hf", "O", "O", "O", "Hf", "O", "H", "H", "O", "H", "H", "O", "H", "H", "O", "Hf", "O", "O", "O", "O", "O", "Hf", "Hf", "O", "O", "Hf", "O", "O", "Hf", "O", "O", "O", "O", "Hf", "O", "Hf", "O", "Hf", "O", "O", "O", "O", "Hf", "O", "Hf", "O", "Hf", "Hf", "O", "O", "O", "O", "Hf", "O", "O", "O", "O", "Hf", "O", "O", "O", "H", "O", "H", "H", "H", "Cl", "H", "H", "Cl", "H", "H", "H", "H"], "positions": [[4.261, 1.958, 4.916], [9.528, 8.735, 4.066], [10.165, 4.413, 4.75], [1.026, 4.792, 4.981], [-0.088, 9.996, 4.558], [4.146, 7.474, 2.655], [6.901, 8.256, 4.61], [1.971, 3.436, 3.627], [3.057, 7.979, 4.209], [5.046, 4.194, 6.951], [2.333, 1.742, 4.914], [5.618, 2.347, 6.356], [9.872, 0.572, 5.287], [7.57, 2.533, 5.751], [1.544, 9.102, 3.87], [0.983, 5.385, 6.872], [2.018, 6.307, 4.3], [8.725, 8.243, 5.782], [9.403, 6.454, 6.39], [8.717, 4.309, 6.109], [5.617, 9.168, 6.042], [10.53, 9.066, 6.431], [4.279, 2.08, 8.061], [5.564, 0.263, 6.567], [1.72, 0.124, 5.932], [3.958, 7.954, 6.117], [6.887, 7.56, 6.973], [8.797, 1.012, 6.78], [7.66, 9.826, 6.836], [9.74, 2.813, 7.216], [-0.152, 6.857, 7.828], [7.726, 4.499, 7.956], [0.732, 10.249, 7.7], [0.517, 3.438, 7.92], [1.548, 3.061, 6.13], [6.206, 5.764, 7.69], [1.466, 8.172, 7.661], [6.846, 1.814, 8.203], [5.192, 9.052, 8.168], [3.387, 7.977, 8.179], [6.962, 5.309, 5.578], [6.879, 6.044, 4.958], [6.892, 8.544, 3.691], [1.034, 0.885, 3.479], [0.503, 1.544, 3.021], [2.618, 3.776, 3.006], [4.565, 9.685, 4.312], [4.377, 10.627, 4.22], [3.936, 6.808, 2.0], [4.18, 6.121, 8.332], [4.025, 3.99, 8.751], [9.401, 8.102, 8.79], [9.965, 0.172, 8.23], [10.297, 5.048, 8.585], [5.757, 4.263, 9.607], [2.78, 10.143, 8.553], [5.221, 0.308, 8.648], [7.379, 8.718, 8.771], [0.973, 1.483, 8.326], [3.857, 2.897, 11.253], [7.46, 3.125, 9.606], [-0.088, 3.16, 10.193], [0.39, 6.86, 9.91], [4.142, 4.646, 12.739], [6.783, 6.863, 9.434], [0.443, 9.896, 9.708], [4.379, 0.177, 10.485], [6.687, 10.44, 9.582], [10.762, 1.063, 9.954], [8.247, 4.739, 10.756], [10.208, 5.15, 10.562], [8.84, 1.736, 10.22], [2.221, 10.103, 10.729], [2.089, 3.881, 9.156], [6.494, 1.877, 11.017], [7.962, 8.712, 10.894], [3.065, 8.091, 10.287], [10.136, 8.584, 10.726], [5.861, 5.286, 11.86], [7.396, 6.669, 11.338], [5.04, 2.81, 13.532], [7.957, 0.225, 11.277], [4.88, 1.349, 12.03], [1.54, 1.237, 11.031], [9.635, 10.502, 11.287], [5.953, 10.486, 12.538], [0.729, 5.044, 11.798], [1.818, 3.315, 11.136], [9.448, 6.816, 11.597], [3.189, 5.225, 11.03], [3.03, 10.74, 12.658], [0.98, 8.604, 11.839], [1.885, 6.802, 11.387], [2.935, 6.408, 13.185], [2.346, 3.557, 13.209], [5.547, 7.923, 11.825], [5.781, 4.847, 10.92], [7.448, 6.88, 13.554], [8.279, 6.744, 14.025], [5.648, 8.879, 12.08], [6.697, 6.489, 14.079], [5.127, 5.502, 14.934], [4.759, 7.86, 11.243], [1.67, 4.068, 13.673], [8.473, 1.27, 13.532], [5.724, 2.925, 14.205], [2.395, 10.856, 13.376], [6.302, 10.509, 13.444], [3.104, 6.893, 14.0]], "held_atoms": [0, 1, 2, 3, 4, 5, 6, 7, 8, 9, 10, 11, 12, 13, 14, 15, 16, 17, 18, 19, 20, 21, 22, 23, 24, 25, 26, 27, 28, 29, 30, 31, 32, 33, 34, 35, 36, 37, 38, 39, 40, 41, 42, 43, 44, 45, 46, 47, 48], "kicked_atoms": [79, 95, 99, 102, 97, 98, 100], "direction_of_the_kick": [0, 0, 1], "moves_of_over_0.2_Å_by_the_end_of_the_trial_at_16.89_eV": {"O 54": [-0.03, -0.01, 0.24], "Hf 57": [-0.21, -0.21, 0.17], "O 59": [0.07, -0.14, -0.16], "Hf 63": [0.59, -0.13, -1.06], "O 69": [0.27, -0.3, 0.12], "O 75": [0.19, 0.2, -0.02], "O 76": [-0.27, 0.14, -0.09], "Hf 77": [-0.03, 0.21, -0.14], "O 78": [1.12, 2.09, 3.48], "Hf 79": [0.0, 0.47, 5.9], "O 80": [0.57, 0.33, -0.52], "Hf 82": [0.17, -0.19, -0.02], "O 84": [0.1, 0.22, -0.01], "O 85": [-0.23, -0.37, -0.52], "O 86": [0.24, -0.03, -0.08], "O 88": [-0.55, -0.63, 5.92], "O 89": [0.03, -0.13, -0.45], "O 91": [-0.2, -0.2, 0.04], "O 93": [0.93, -0.06, -0.6], "O 94": [0.64, 0.31, -0.27], "O 95": [2.04, 1.48, 5.51], "H 96": [1.54, 2.16, 3.58], "O 97": [1.51, 0.94, 6.41], "H 98": [1.17, 0.74, 5.16], "H 99": [1.51, 0.69, 4.4], "H 100": [1.58, 0.65, 6.04], "Cl 101": [0.62, 0.91, 4.02], "H 102": [2.22, 1.87, 6.77], "H 103": [0.98, 0.54, -0.22], "Cl 104": [-0.39, -0.35, -0.11], "H 105": [0.85, 0.2, -1.13], "H 106": [-0.19, 0.16, -0.18], "H 107": [-0.41, -1.2, -0.93], "H 108": [1.22, 0.08, -0.85]}}, "run_times": ["r²SCAN relaxation in VASP (109 atoms): 627 s on 32 vCPUs (AMD EPYC).", "single point in VASP (r²SCAN), 14 runs (98 to 109 atoms): 118 to 2,008 s each on 32 vCPUs (AMD EPYC, Intel Xeon).", "single points of a free atom or molecule in VASP, in several spin states (r²SCAN), 10 runs (7 to 11 atoms): 214 to 687 s each on 16 vCPUs (AMD EPYC, Intel Xeon).", "a leg of a r²SCAN trajectory in VASP, 35 runs (109 atoms): 478 to 4,871 s each on 32 vCPUs (AMD EPYC, Intel Xeon).", "single points in VASP (r²SCAN, r²SCAN+rVV10, PBEsol, RPBE), 2 runs (102 to 109 atoms): 173 to 1,606 s each on 32 vCPUs (AMD EPYC, Intel Xeon).", "single points of a free atom or molecule in VASP, in several spin states (r²SCAN, r²SCAN+rVV10, PBEsol, RPBE) (7 atoms): 1,026 s on 16 vCPUs (AMD EPYC).", "r²SCAN single point in VASP, with Bader's charges by critic2 (109 atoms): 125 s on 32 vCPUs (AMD EPYC).", "single points in VASP (r²SCAN, HSE06), 2 runs (102 to 109 atoms): 807 to 3,350 s each on 32 vCPUs (Intel Xeon).", "single points of a free atom or molecule in VASP, in several spin states (r²SCAN, HSE06) (7 atoms): 827 s on 16 vCPUs (AMD EPYC)."]}